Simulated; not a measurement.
{"material": "amorphous Ta₆₃Hf₃₇ oxide", "nominal_atomic_percent": {"Hf": 11.16, "O": 69.83, "Ta": 19.0}, "how_its_cells_were_made": "The learned potential PET-MAD-S 1.6 cooled 6 melts of about 98 atoms (starting temperature 4500 K) at 98 to 99 K/ps, with its pressure corrected to DFT's, to 45% of their starting temperature, and then to 300 K in a few ps. VASP, in r²SCAN+rVV10 without spin, then relaxed each glass's atoms and volume at 0 K. Springs kept the hot anions from pairing. So fast a quench leaves more disorder than a real glass has, and the composition may really crystallise or unmix.", "cell": "Number 3 of 6. One cell's values scatter about the glass's.", "atoms_in_the_cell": {"Hf": 11, "O": 67, "Ta": 18}, "structure": {"method": "A learned potential's quench, last relaxed in r²SCAN+rVV10 by our DFT code.", "cubic_cell_side_angstrom": 10.71, "positions_angstrom": {"Hf": [[7.9, 4.54, 3.09], [2.71, 2.48, 4.8], [7.61, 8.47, 8.49], [0.05, 4.86, 5.51], [9.46, 0.85, 10.61], [4.81, 6.49, 8.45], [8.07, 10.03, 3.09], [9.89, 1.65, 4.08], [10.6, 9.73, 8.41], [10.58, 2.13, 7.45], [6.94, 5.37, 10.68]], "O": [[6.61, 4.64, 5.95], [7.33, 6.91, 7.22], [7.93, 7.27, 10.27], [7.29, 2.89, 7.78], [5.98, 10.28, 2.99], [1.47, 8.58, 7.73], [6.07, 3.66, 0.31], [6.44, 1.23, 5.38], [7.3, 8.59, 4.54], [0.9, 9.75, 2.38], [4.01, 9.24, 7.14], [9.08, 5.79, 6.11], [9.34, 8.48, 7.19], [1.6, 2.69, 8.26], [4.19, 0.64, 10.42], [0.53, 4.61, 1.38], [3.35, 4.54, 4.05], [6.52, 5.85, 1.99], [10.21, 2.67, 9.9], [4.9, 8.13, 1.95], [8.58, 4.58, 1.18], [9.65, 3.88, 7.23], [5.18, 6.48, 10.56], [3.65, 8.9, 10.54], [1.95, 2.96, 2.8], [6.24, 3.54, 3.58], [0.52, 0.14, 9.92], [3.09, 0.75, 5.75], [10.13, 7.8, 4.56], [5.14, 6.53, 4.3], [8.57, 4.93, 9.38], [7.75, 8.25, 1.99], [2.91, 0.19, 8.43], [7.88, 6.29, 4.02], [2.06, 2.02, 0.5], [7.27, 9.97, 7.22], [9.22, 0.84, 8.27], [6.24, 5.16, 8.68], [4.16, 1.73, 3.64], [9.54, 10.4, 4.25], [0.53, 5.31, 9.53], [5.76, 0.82, 8.44], [1.02, 5.96, 6.93], [8.88, 9.59, 9.7], [4.07, 5.95, 6.72], [10.41, 1.5, 1.78], [2.94, 6.68, 9.37], [10.68, 7.88, 9.68], [9.12, 10.1, 1.34], [0.97, 5.77, 3.9], [2.33, 7.29, 2.25], [7.64, 1.6, 10.34], [1.94, 8.87, 4.82], [5.6, 8.28, 8.65], [4.24, 2.87, 9.34], [7.99, 1.42, 3.09], [10.35, 7.51, 1.79], [1.18, 1.08, 3.97], [3.18, 10.64, 1.94], [9.47, 3.79, 4.06], [4.07, 3.27, 6.1], [0.81, 2.99, 5.64], [9.02, 1.65, 5.93], [6.05, 9.86, 10.51], [3.24, 5.3, 1.13], [0.7, 0.19, 6.91], [5.63, 1.37, 1.48]], "Ta": [[5.97, 1.65, 3.55], [3.66, 7.2, 0.74], [4.77, 4.85, 5.41], [6.36, 7.32, 3.18], [2.04, 4.86, 2.53], [9.18, 8.3, 0.6], [5.82, 1.96, 10.32], [2.39, 9.92, 6.39], [8.62, 7.59, 5.61], [1.53, 1.0, 2.09], [7.46, 1.13, 7.01], [4.88, 10.16, 1.3], [4.63, 10.03, 8.88], [1.2, 6.82, 8.57], [2.71, 1.84, 9.47], [7.84, 4.73, 7.44], [0.94, 8.17, 3.29], [10.08, 4.35, 10.6]]}}, "density": {"method": "The volume that VASP's r²SCAN+rVV10 gave after the learned potential's quench.", "known_error": "It was 4% from the measured density (root mean square) in 45 oxide glasses and dense films.", "g_per_cm3": 8.5}, "thermal_conductivity": {"method": "Calculated by the harmonic theory of Allen and Feldman, in r²SCAN+rVV10 without spin, by our plane-wave PAW DFT code. That relaxed the cell's atoms again at its volume, to 0.003 eV/Å, and found its force constants by perturbation theory, at 500 eV and Γ. They were interpolated to 4×4×4 wavevectors, with the long-ranged forces of the Born charges. A mode's diffusivity sums its couplings to the others by the heat flux, and we gave that sum's delta function a Gaussian's standard deviation of 1.1 meV, which is four spacings of the lower half of the modes. The modes have Bose–Einstein statistics, and the structure is frozen at every temperature. Anharmonicity, the long free paths of sound waves, any electrons' heat and a film's interfaces are left out.", "known_error": "It usually reads low, and it failed its check on films. For about 55 bulk oxide glasses at room temperature, it gave a median 0.8 of the measured value, and 0.65 to 1.1 for eight in ten. About a quarter of those were measured as diffusivities, which we multiplied by our own heat capacities. For 19 oxide and nitride films the median was 0.8 too, but that range was 0.5 to 1.6, and it predicted the changes between one laboratory's films no better than assuming none. In–Zn and In–Ga–Zn oxides read 0.45 to 0.75, and no oxide of Hf or Zr could be checked. Other temperatures are nearly unchecked, and the cold values can be much lower still, as Si₃N₄'s was at 100 K.", "cautions": ["Some of these results are doubtful; see the notes after them."], "at_300_k_w_per_m_k": 0.783, "along_x_y_and_z_at_300_k_w_per_m_k": [0.799, 0.729, 0.822], "by_temperature_w_per_m_k": {"100 K": 0.403, "150 K": 0.544, "200 K": 0.648, "250 K": 0.726, "300 K": 0.783, "400 K": 0.858, "500 K": 0.901, "600 K": 0.927}, "notes_on_the_results": {"cautions": ["In this cell, some interpolated modes away from Γ are imaginary, and are left out."]}}, "dielectric_response": {"method": "Perturbation theory in r²SCAN+rVV10 by our DFT code, on a shifted 2×2×2 mesh, with the ions' part from the harmonic modes at Γ. One soft mode can dominate that part in a cell.", "known_error": "These weren't themselves checked against measurements. In 356 oxide cells both constants were a median 2% above those of a method in VASP, whose static constant erred by about 25% against measured oxides. That one was 1.6 to 1.8 times too high for five of nine films with much La or Zr, and only 0.4 to 0.6 of the four highest measured constants, those of Nb₂O₅, SrTa₂O₆, LaLuO₃ and a bismuth borate.", "electronic_dielectric_constant": 4.54, "static_dielectric_constant": 21.6, "mean_born_charges_e": {"Hf": 5.22, "O": -2.55, "Ta": 6.29}}, "run_times": ["r²SCAN+rVV10 relaxation, perturbation theory with a field and Allen–Feldman sums in our DFT code (96 atoms): 557 s on 16 vCPUs (AMD EPYC)."]}